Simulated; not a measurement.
{"formula": "Ni4CuZn3", "space_group": "R-3m", "property": "electric field gradients and quadrupole couplings", "method": {"name": "r²SCAN", "program": "our DFT code", "known_error": "In our tests on 74 crystals, 83 quadrupole couplings of various elements lay typically 10% from the measured ones, and within 25% four times in five, though small ones can be far off."}, "notes": ["The gradients are for atoms at rest. Vzz is the tensor's principal value of largest size. A coupling is the size of eQVzz/h, for the isotope's tabulated quadrupole moment Q (Stone, IAEA, INDC(NDS)-0833, 2021). A site's number counts its element's sites in the structure's order."], "caution": "Some of these results are doubtful; see the notes after them.", "values": {"sites": {"Ni1": {"Vzz_1e21_V_per_m2": -0.68, "asymmetry": 0.0, "isotope": "61Ni", "quadrupole_coupling_size_MHz": 2.64, "highest_NQR_line_MHz": 1.32}, "Ni2": {"Vzz_1e21_V_per_m2": 0.74, "asymmetry": 0.0, "isotope": "61Ni", "quadrupole_coupling_size_MHz": 2.92, "highest_NQR_line_MHz": 1.46}, "Cu": {"Vzz_1e21_V_per_m2": -0.35, "asymmetry": 0.0, "Vzz_axis": "along c (towards a neighbouring Ni)", "isotope": "63Cu", "quadrupole_coupling_size_MHz": 1.88, "highest_NQR_line_MHz": 0.941}, "Zn1": {"Vzz_1e21_V_per_m2": 0.17, "asymmetry": 0.0, "isotope": "67Zn", "quadrupole_coupling_size_MHz": 0.506, "highest_NQR_line_MHz": 0.152}, "Zn2": {"Vzz_1e21_V_per_m2": 0.09, "asymmetry": 0.0, "isotope": "67Zn", "quadrupole_coupling_size_MHz": 0.267, "highest_NQR_line_MHz": 0.08}}}, "structure": {"cell": {"a": 4.006, "c": 19.636}, "sites": [["Ni", "6c", 0, 0, 0.1253], ["Ni", "6c", 0, 0, 0.3754], ["Cu", "3a", 0, 0, 0], ["Zn", "3b", 0, 0, 0.5], ["Zn", "6c", 0, 0, 0.2518]], "relaxed_in": "r²SCAN", "starting_structure": "a calculated one from the Alexandria database"}, "ground_state": {"method": "r²SCAN", "program": "our DFT code", "energy_above_hull_meV_per_atom": 15, "magnetic_order": "none"}, "notes_on_the_results": {"notes": ["At Cu, a coarser mesh of k-points changes the gradient by 5%.", "By Löwdin's projections, Cu's d orbitals hold 9.78 electrons, and dxy + dx²−y² − (dxz + dyz)/2 − dz² is 0.00, with z along the axis of Vzz. These counts move charge from anions to cations, so they compare only between sites with like neighbours, and to about 0.03 electron. A positive imbalance makes Vzz more positive, but uneven p orbitals, which aren't counted, often outweigh it.", "The gradient at Ni1 and Ni2 is less sure than the known error says. In our repeats of gradients over 0.3 × 10²¹ V/m² that passed our other checks, our DFT code's and VASP's sizes differed by over a quarter at 17 of 48 sites of Ni and 12 of 44 of Ir, against 4% of all others.", "At Ni1, Ni2, Zn1 and Zn2, a coarser mesh of k-points may change the gradient by up to a quarter, or by 0.04 × 10²¹ V/m² where it is small."]}, "run_times": {"this_property": ["Our DFT code, r²SCAN single point with electric field gradients (8 atoms, 4,000 k-points): 26 s on 16 vCPUs (Intel Xeon).", "Our DFT code, r²SCAN single point with electric field gradients (8 atoms, 2,048 k-points): 60 s on 4 vCPUs (Intel Xeon).", "Our DFT code, r²SCAN single point (8 atoms, 864 k-points): 40 s on 4 vCPUs (Intel Xeon).", "Together these used 14 vCPU-minutes."]}}